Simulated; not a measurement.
{"formula": "Tm5Ir3", "space_group": "P6_3/mcm", "property": "Mössbauer parameters", "of": {"nucleus": "193Ir"}, "method": {"name": "r²SCAN", "program": "our DFT code", "known_error": "These runs use's own PAW data, which differ from the ground state's."}, "notes": ["Spin–orbit coupling is left out, which can move the gradients at and beside Ir. In our tests it moved some heavy elements' by next to nothing, and Bi's in Bi₂Se₃ by over half.", "The remaining notes are on the crystal's structure and ground state.", "A real form can lie above another if it is made at high pressure or temperature. DFT can also misrank two forms, as r²SCAN puts rutile above anatase, and hcp Co above bcc.", "Tm is calculated as trivalent, with its 4f electrons held in the core, so their moment and levels are left out. Its PAW file is pslibrary's, regenerated with an added f projector that was set by agreement with VASP.", "The ground state's values with spin–orbit coupling are our DFT code's without it, plus the changes that VASP finds in r²SCAN, since our DFT code can't add it with our PAW files that hold 4f electrons in the core."], "structure": {"cell": {"a": 8.172, "c": 6.076}, "sites": [["Tm", "4d", "1/3", "2/3", 0], ["Tm", "6g", 0.2634, 0, 0.25], ["Ir", "6g", 0.6123, 0, 0.25]], "relaxed_in": "r²SCAN", "starting_structure": "a calculated one from the Materials Project"}, "values": {"sites": {"Ir": {"isomer_shift_mm_per_s": 2.38, "quadrupole_splitting_mm_per_s": -1.81, "Vzz_1e21_V_per_m2": -10.7, "asymmetry": 0.78, "Vzz_axis": "along c"}}}, "ground_state": {"method": "r²SCAN", "program": "our DFT code", "energy_above_hull_meV_per_atom": null, "magnetic_order_without_4f_moments": "none"}, "notes_on_the_results": {"notes": ["The parameters are for atoms at rest. Velocities are for the γ ray of 73 keV. The splitting has the sign of eQVzz, for the ground level's tabulated quadrupole moment Q of +751 mb (Stone, IAEA, INDC(NDS)-0833, 2021).", "By Löwdin's projections in our DFT code, Ir's d orbitals hold 8.17 electrons, and dxy + dx²−y² − (dxz + dyz)/2 − dz² is −0.03, with z along the axis of Vzz. These counts move charge from anions to cations, so they compare only between sites with like neighbours, and to about 0.03 electron. A positive imbalance makes Vzz more positive, but uneven p orbitals, which aren't counted, often outweigh it.", "The isomer shift is against Ir metal, from the density at the nucleus by a straight line that is fitted to the measured shifts of 7 sites. So few sites make the known error itself unsure, and five of them are complex ions, which we calculated in salts of our own choice. Any hyperfine field from the 4f moments of Tm is left out.", "The remaining notes are on the crystal's structure and ground state.", "The crystal lies 45 meV per atom above another structure of this formula, one from the Materials Project in space group P4/ncc.", "We don't give the energy above the hull, which is in doubt."]}, "run_times": {"this_property": ["Our DFT code, r²SCAN single point with electric field gradients (16 atoms, 704 k-points): 66 s on 4 vCPUs (Intel Xeon).", "Our DFT code, r²SCAN single point with electric field gradients on a coarser k-mesh as a check (16 atoms, 288 k-points): 2.5 min on 4 vCPUs (Intel Xeon).", "Our DFT code, r²SCAN single point (16 atoms, 288 k-points): 52 s on 4 vCPUs (AMD EPYC).", "Together these used 18 vCPU-minutes."]}}